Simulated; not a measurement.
{"formula": "ZrZn2Ga", "space_group": "P4/mmm", "property": "Bader charges", "method": {"name": "r²SCAN, with Bader's analysis of the density", "program": "our DFT code", "known_error": "In our tests on over 100 crystals, our DFT code's and VASP's mean charges of an element differed by 0.01 e in the median, and by about 0.3 e at most, in perchlorates, where our DFT code's match a calculation with all the electrons."}, "notes": ["A Bader charge is not an oxidation state: in a salt it's usually smaller, and in an alloy it also counts how the atoms share the space.", "Our own script averages the atoms' charges, and gives any maximum of the density on a bond between two like atoms of a non-metal or metalloid to those atoms.", "Electrons between the atoms, as in an electride, count as an atom's unless the density has a maximum there."], "values": {"mean_charges_e": {"Zr": 1.32, "Zn": -0.36, "Ga": -0.61}, "mean_basin_volumes_Å3": {"Zr": 14.8, "Zn": 16.2, "Ga": 18.4}}, "structure": {"cell": {"a": 3.99, "c": 4.119}, "sites": [["Zr", "1a", 0, 0, 0], ["Zn", "2e", 0, 0.5, 0.5], ["Ga", "1c", 0.5, 0.5, 0]], "relaxed_in": "r²SCAN", "starting_structure": "a calculated one, made by putting other elements into a structure from the Materials Project or the Crystallography Open Database and relaxing it with the learned potential PET-OMat"}, "ground_state": {"method": "r²SCAN", "program": "our DFT code", "energy_above_hull_meV_per_atom": 0, "magnetic_order": "none"}, "run_times": {"this_property": ["Our DFT code, r²SCAN single point with Bader charges (4 atoms, 3,136 k-points): 18 s on 4 vCPUs (AMD EPYC)."]}}